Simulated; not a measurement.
{"formula": "Rb2NdBiS4", "space_group": "P2/m", "property": "band gap", "method": {"name": "HSE06, without phonons or spin–orbit coupling", "program": "our DFT code", "known_error": "In our tests on 56 compounds of Tl, Pb or Bi, HSE06 without spin–orbit coupling missed the measured gap by 0.5 eV on average, and was usually too wide."}, "notes": ["Spin–orbit coupling, which is left out, may narrow this gap.", "In our tests on 266 insulators with bismuth, it took 0.45 eV off the gap in the median, and up to 1.7.", "Real 4f levels can lie within the gap, and absorb light below it.", "The gap with spin–orbit coupling isn't calculated, since our PAW files with 4f electrons in the core are only scalar-relativistic.", "Coordinates of k are in the reciprocal axes of the conventional cell.", "The remaining notes are on the crystal's structure and ground state.", "Nd is calculated as trivalent, with its 4f electrons held in the core, so their moment and levels are left out. Its PAW file is pslibrary's, regenerated with an added f projector that was set by agreement with VASP."], "values": {"band_gap_eV": 2.71, "gap_type": "indirect", "valence_top_at": "zone-boundary point k = (0, 0.5, 0.5)", "conduction_bottom_at": "zone-boundary point k = (0, 0, 0.5)", "least_direct_gap_eV": 2.91, "least_direct_gap_at": "zone-boundary point k = (0.5, 0, 0)", "band_gap_with_spin_orbit_eV": null}, "structure": {"cell": {"a": 7.228, "b": 4.164, "c": 7.995, "beta": 107.43}, "sites": [["Rb", "1a", 0, 0, 0], ["Rb", "1e", 0.5, 0.5, 0], ["Nd", "1f", 0, 0.5, 0.5], ["Bi", "1g", 0.5, 0, 0.5], ["S", "2m", 0.2343, 0, 0.701], ["S", "2n", 0.2664, 0.5, 0.2982]], "relaxed_in": "r²SCAN+rVV10", "starting_structure": "a calculated one from the Alexandria database"}, "ground_state": {"method": "r²SCAN+rVV10", "program": "our DFT code", "energy_above_hull_meV_per_atom": 0, "band_gap_eV": 2.36, "magnetic_order_without_4f_moments": "none"}, "run_times": {"this_property": ["Our DFT code, HSE06 single point with band energies (8 atoms, 48 k-points, bands at 7 k-points): 1.9 min on 16 vCPUs (Intel Xeon)."]}}